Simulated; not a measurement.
{"property": "hyperfine couplings of a paramagnetic defect, as ESR and ENDOR would see them", "host": "wurtzite AlN", "formula": "AlN", "defect": "Be on a site of Al next to a vacancy of N", "symbol": "Be_Al–v_N", "charge": 1, "spin_S": "1/2", "method": "Every coupling is calculated by DFT, and not measured, in the plane-wave PAW program VASP 6.6.1 (a patched build), with the tensors as in Szász, Hornos, Marsman and Gali (Phys. Rev. B 88, 075202). Each is under its method's name: the screened hybrid HSE06; DD-PBE0, an unscreened hybrid with a share of 1/ε∞ = 0.236 of exact exchange (with ε∞ from r²SCAN in our DFT code); the meta-GGA r²SCAN; or the GGA PBEsol. With less exact exchange a trapped carrier tends to spread further. The cell has 160 sites, on r²SCAN's lattice from our DFT code, with the Γ point alone, a cutoff of 400 eV and the PAW files Al_GW, Be_sv and N. The starting structure and the spin came from an earlier search over sites, shapes and spins, in r²SCAN and HSE06 in our DFT code. HSE06 relaxed it at that spin, aiming at forces under 0.05 eV/Å. Each method was then made self-consistent at that one structure and spin, from HSE06's orbitals. To show the one k-point's error, which is probably smaller in the hybrids, PBEsol was also run on a 2×2×2 Monkhorst–Pack mesh. The contact term includes VASP's perturbative term for the core's polarisation at N, which VASP finds with a GGA's potential in every method. It leaves out the frozen core's polarisation at Al. The calculation is scalar-relativistic, with no spin–orbit coupling, and so has no g shift and no orbital term. It has no vibrations either. Nuclear spins, moments and abundances are from EasySpin's table, after Stone (IAEA INDC(NDS)-0658 and 0650).", "lab_check": "For nuclei other than transition-metal guests' own, the method passed its check against 73 measured couplings of 45 centres: HSE06's median error in a coupling's size was 7%, with 65 within 30%. DD-PBE0's was 7%, r²SCAN's 10% and PBEsol's 19%. HSE06's median error in 16 measured quadrupole couplings' sizes was 8%, and 58 of 71 centres had the point group of their source's model. Signs weren't checked, and many of the measured values were read from abstracts or from others' tables. Another 8 measured centres have no finished calculation.", "known_error": "In tests in HSE06 on a few centres, the largest coupling of the atom with the most spin changed by up to 7% in a cell twice as large (5 centres, in SiC, AlN, Si₃N₄ and HfO₂), by up to 3% with a higher cutoff and finer grids (9 centres), and by under 1% when relaxed further (10). In the first two of those tests, weaker couplings changed by up to 11% and 6%. All of those were at the Γ point. For five more centres in smaller cells of InGaZnO₄, In₂O₃ and ZnO, three of them at a mean-value point, the higher cutoff and finer grids changed none by over 4%. In narrower gaps the spin reaches further, and the errors are larger: for Se⁺ in Si, in PBEsol, 512 sites on a mesh changed the nearest Si's coupling by about 20%, and a weaker one by over a factor of two. Each PAW file was tested on a few small radicals or free ions, against all-electron X2C in PySCF in the same functional, with the coupling's operator by our own code. Each isotope below has VASP's error in a for the worst test with s-like spin, and for the worst with pure p or d spin, whose a comes from polarisation alone, where there was such a test. Those errors are percentages of the all-electron HSE06 value, and a positive one lies on the side away from zero. With p or d spin, much of r²SCAN's and PBEsol's difference from HSE06 in a is this error in the core's treatment, so b and the atoms' spins compare the functionals more fairly. The field gradients weren't tested in that way. Quadrupole couplings of B, Zn, Ga, Ge and In may be somewhat off. Searching 61 defects again, with three times the random moves, found a lower state at 7 of their 183 stable charges (4%).", "definitions": "Couplings are for H = S·A·I, with the state's whole spin S, and include the sign of the isotope's magnetic moment. The isotropic part a is the contact term. The axial part b is half of the dipolar principal value of largest size, so an axial tensor has a + 2b along its axis and a − b across it. At g = 2, 28.0 MHz splits a line by 1 mT. Vzz is the electric field gradient's principal value of largest size, and η is |Vxx − Vyy|/|Vzz|. In the methods other than HSE06, b and Vzz are from the principal values whose axes lie nearest to HSE06's. An atom's spin is the net spin, in electrons, of all the space that is nearer to it than to any other atom, so a vacancy's is shared among its neighbours. The parts by angular momentum are those within its PAW sphere, which misses much of a diffuse orbital and can take in some of a neighbour's. Places are in Å from the defect's middle. They and the axes are in the Cartesian frame of the primitive cell below. A small v is a vacancy.", "notes": ["The quadrupole coupling of Al may be somewhat too small, through its PAW file.", "The quadrupole coupling of Be may be somewhat too large, through its PAW file.", "In r²SCAN the a of Be is a little rough. "], "structure_in_HSE06": {"in_words": "One Be lies 0.45 Å from a 4-fold site of Al, with 3 N at 1.70 Å. A 4-fold site of N is empty, 2.34 Å from the Be.", "atoms_as_element_x_y_z_spin": ["Be 0.96 0.55 0.38 0.05", "N 0.62 2.06 -0.33 0.01", "N 2.10 -0.49 -0.34 0.01", "N 0.62 0.35 2.04 0.01", "Al -0.98 -2.50 0.25 0.25", "Al -2.65 0.40 0.25 0.25", "Al -0.97 -0.56 -2.60 0.15"]}, "spin_on_all_atoms_by_element": {"HSE06": {"Al": 0.68, "Be": 0.05, "N": 0.27}, "DD-PBE0": {"Al": 0.68, "Be": 0.05, "N": 0.27}, "r²SCAN": {"Al": 0.67, "Be": 0.05, "N": 0.29}, "PBEsol": {"Al": 0.66, "Be": 0.05, "N": 0.28}, "PBEsol on the mesh": {"Al": 0.65, "Be": 0.05, "N": 0.3}}, "isotopes": {"⁹Be": {"I": "3/2", "γ/2π_MHz/T": -5.983, "Q_barn": 0.0529, "natural_abundance_percent": 100.0, "tests_on_radicals": {"with s-like spin": {"all_electron_a_in_HSE06_MHz": -180, "VASP's_error_percent": {"HSE06": 0, "r²SCAN": -8, "PBEsol": 1}}, "VASP's_error_in_b_in_HSE06_percent": -4}}, "²⁷Al": {"I": "5/2", "γ/2π_MHz/T": 11.103, "Q_barn": 0.1466, "natural_abundance_percent": 100.0, "tests_on_radicals": {"with s-like spin": {"all_electron_a_in_HSE06_MHz": 640, "VASP's_error_percent": {"HSE06": -1, "r²SCAN": -5, "PBEsol": 0}}, "with pure p spin": {"all_electron_a_in_HSE06_MHz": -118, "VASP's_error_percent": {"HSE06": 4, "r²SCAN": 11, "PBEsol": -4}}, "VASP's_error_in_b_in_HSE06_percent": 0}}, "¹⁴N": {"I": "1", "γ/2π_MHz/T": 3.078, "Q_barn": 0.02044, "natural_abundance_percent": 99.632, "tests_on_radicals": {"with s-like spin": {"all_electron_a_in_HSE06_MHz": 127, "VASP's_error_percent": {"HSE06": 2, "r²SCAN": 13, "PBEsol": 5}}, "with pure p spin": {"all_electron_a_in_HSE06_MHz": 26.2, "VASP's_error_percent": {"HSE06": 6, "r²SCAN": 67, "PBEsol": 22}}, "VASP's_error_in_b_in_HSE06_percent": 3}}}, "about_the_shells": "No symmetry was imposed on the runs. The approximate point group has those of the crystal's operations that keep the nearby atoms within 0.07 Å (0.2 Å in a flexible network, if its bonds match), and the main spins and their couplings within 15%, in HSE06 or on a mesh if one was run. Spins and tensors are averaged over it, since the supercell and its k-point often have less symmetry than the defect. Where they split like nuclei by more than that, the group found is too low. A shell is the nuclei of one element that lie about as far from the defect's middle and whose principal values match within about 5% of the largest, by symmetry or by chance. Its values are their mean, and its place, neighbours and axis are those of one of them. Only the defect's own atoms, those with the most spin and the most strongly coupled are given, and none that lies nearly as close to the defect's image in the next cell. The values are for one frozen structure, whose spin can be gathered on fewer atoms than ESR finds. A real centre that hops or tunnels between like distortions shows their average, and one on another of the host's sites may differ.", "approximate_point_group": "Cs", "shells": [{"nucleus": "⁹Be", "count": 1, "role": "the defect's own", "place_Å": "0.96 0.55 0.38", "from_the_nearest_atom_with_the_most_spin_Å": 3.61, "neighbours": "3 N at 1.70 Å", "spin_on_each_atom": {"HSE06": 0.053, "DD-PBE0": 0.053, "r²SCAN": 0.046, "PBEsol": 0.053, "PBEsol on the mesh": 0.051}, "spin_in_its_sphere_in_HSE06": {"p": 0.002}, "isotropic_a_MHz": {"HSE06": 0.51, "DD-PBE0": 0.53, "r²SCAN": 1.16, "PBEsol": 0.06, "PBEsol on the mesh": 0.04}, "axial_b_MHz": {"HSE06": -0.45, "DD-PBE0": -0.45, "r²SCAN": -0.4, "PBEsol": -0.45, "PBEsol on the mesh": -0.43}, "principal_values_in_HSE06_MHz": [0.97, 0.94, -0.39], "axis_of_b_in_HSE06": "0.82 0.47 0.32", "quadrupole_coupling_eQVzz/h_MHz": {"HSE06": 2.11, "DD-PBE0": 2.11, "r²SCAN": 2.04, "PBEsol": 2.02, "PBEsol on the mesh": 2.02}, "η_in_HSE06": 0.02}, {"nucleus": "²⁷Al", "count": 2, "role": "the one with the most spin in HSE06", "place_Å": "-2.65 0.40 0.25", "neighbours": "3 N at 1.84 to 1.85 Å", "spin_on_each_atom": {"HSE06": 0.245, "DD-PBE0": 0.244, "r²SCAN": 0.241, "PBEsol": 0.233, "PBEsol on the mesh": 0.232}, "spin_in_its_sphere_in_HSE06": {"s": 0.011, "p": 0.036, "d": 0.008}, "isotropic_a_MHz": {"HSE06": 91.7, "DD-PBE0": 90.9, "r²SCAN": 107, "PBEsol": 102, "PBEsol on the mesh": 97.3}, "axial_b_MHz": {"HSE06": 15.6, "DD-PBE0": 15.6, "r²SCAN": 15.5, "PBEsol": 15.2, "PBEsol on the mesh": 15.2}, "principal_values_in_HSE06_MHz": [123, 76.3, 75.8], "axis_of_b_in_HSE06": "0.79 -0.51 -0.34", "quadrupole_coupling_eQVzz/h_MHz": {"HSE06": 21.5, "DD-PBE0": 21.5, "r²SCAN": 20.3, "PBEsol": 20.6, "PBEsol on the mesh": 20.5}, "η_in_HSE06": 0.12}, {"nucleus": "²⁷Al", "count": 1, "place_Å": "-0.97 -0.56 -2.60", "from_the_nearest_atom_with_the_most_spin_Å": 3.45, "neighbours": "3 N at 1.82 to 1.83 Å", "spin_on_each_atom": {"HSE06": 0.146, "DD-PBE0": 0.145, "r²SCAN": 0.141, "PBEsol": 0.142, "PBEsol on the mesh": 0.143}, "spin_in_its_sphere_in_HSE06": {"s": 0.001, "p": 0.015, "d": 0.006}, "isotropic_a_MHz": {"HSE06": 8.04, "DD-PBE0": 7.71, "r²SCAN": 15.3, "PBEsol": 18.4, "PBEsol on the mesh": 17.9}, "axial_b_MHz": {"HSE06": 7.58, "DD-PBE0": 7.57, "r²SCAN": 7.56, "PBEsol": 7.69, "PBEsol on the mesh": 7.89}, "principal_values_in_HSE06_MHz": [23.2, 0.52, 0.39], "axis_of_b_in_HSE06": "-0.01 -0.01 1.00", "quadrupole_coupling_eQVzz/h_MHz": {"HSE06": 27.4, "DD-PBE0": 27.4, "r²SCAN": 26.1, "PBEsol": 26.1, "PBEsol on the mesh": 26.0}, "η_in_HSE06": 0.04}, {"nucleus": "²⁷Al", "count": 2, "place_Å": "-5.65 0.35 0.21", "from_the_nearest_atom_with_the_most_spin_Å": 3.0, "neighbours": "4 N at 1.88 to 1.91 Å", "spin_on_each_atom": {"HSE06": 0.004, "DD-PBE0": 0.004, "r²SCAN": 0.005, "PBEsol": 0.005, "PBEsol on the mesh": 0.004}, "spin_in_its_sphere_in_HSE06": {"s": 0.001, "p": 0.002, "d": 0.001}, "isotropic_a_MHz": {"PBEsol": 11.2, "PBEsol on the mesh": 8.17}, "axial_b_MHz": {"HSE06": 0.84, "DD-PBE0": 0.84, "r²SCAN": 0.91, "PBEsol": 0.84, "PBEsol on the mesh": 0.86}, "principal_values_in_HSE06_MHz": [11.8, 9.3, 9.21], "axis_of_b_in_HSE06": "0.70 -0.59 -0.40", "quadrupole_coupling_eQVzz/h_MHz": {"HSE06": -2.72, "DD-PBE0": -2.72, "r²SCAN": -2.65, "PBEsol": -2.66, "PBEsol on the mesh": -2.58}, "η_in_HSE06": 0.91}, {"nucleus": "¹⁴N", "count": 2, "place_Å": "-4.08 -0.56 -0.39", "from_the_nearest_atom_with_the_most_spin_Å": 1.84, "neighbours": "4 Al at 1.84 to 1.91 Å", "spin_on_each_atom": {"HSE06": 0.031, "DD-PBE0": 0.031, "r²SCAN": 0.032, "PBEsol": 0.031, "PBEsol on the mesh": 0.033}, "spin_in_its_sphere_in_HSE06": {"s": 0.002, "p": 0.019}, "isotropic_a_MHz": {"HSE06": 6.32, "DD-PBE0": 6.28, "r²SCAN": 7.16, "PBEsol": 5.48, "PBEsol on the mesh": 4.36}, "core's_part_of_a_in_HSE06_MHz": -1.36, "axial_b_MHz": {"HSE06": 1.57, "DD-PBE0": 1.57, "r²SCAN": 1.71, "PBEsol": 1.51, "PBEsol on the mesh": 1.64}, "principal_values_in_HSE06_MHz": [9.46, 4.77, 4.74], "axis_of_b_in_HSE06": "0.99 -0.09 0.04", "quadrupole_coupling_eQVzz/h_MHz": {"HSE06": 0.34, "DD-PBE0": 0.34, "r²SCAN": 0.35, "PBEsol": 0.34, "PBEsol on the mesh": 0.32}, "η_in_HSE06": 0.49}, {"nucleus": "¹⁴N", "count": 2, "place_Å": "-2.50 0.34 2.10", "from_the_nearest_atom_with_the_most_spin_Å": 1.85, "neighbours": "4 Al at 1.85 to 1.91 Å", "spin_on_each_atom": {"HSE06": 0.027, "DD-PBE0": 0.027, "r²SCAN": 0.029, "PBEsol": 0.028, "PBEsol on the mesh": 0.028}, "spin_in_its_sphere_in_HSE06": {"s": 0.002, "p": 0.018}, "isotropic_a_MHz": {"HSE06": 5.68, "DD-PBE0": 5.64, "r²SCAN": 6.46, "PBEsol": 5.12, "PBEsol on the mesh": 4.12}, "core's_part_of_a_in_HSE06_MHz": -1.27, "axial_b_MHz": {"HSE06": 1.47, "DD-PBE0": 1.47, "r²SCAN": 1.6, "PBEsol": 1.42, "PBEsol on the mesh": 1.47}, "principal_values_in_HSE06_MHz": [8.61, 4.25, 4.18], "axis_of_b_in_HSE06": "-0.46 0.34 0.82", "quadrupole_coupling_eQVzz/h_MHz": {"HSE06": 0.49, "DD-PBE0": 0.49, "r²SCAN": 0.52, "PBEsol": 0.48, "PBEsol on the mesh": 0.46}, "η_in_HSE06": 0.24}, {"nucleus": "¹⁴N", "count": 2, "place_Å": "-2.53 0.35 -2.88", "from_the_nearest_atom_with_the_most_spin_Å": 3.13, "neighbours": "4 Al at 1.83 to 1.93 Å", "spin_on_each_atom": {"HSE06": 0.026, "DD-PBE0": 0.027, "r²SCAN": 0.029, "PBEsol": 0.027, "PBEsol on the mesh": 0.027}, "spin_in_its_sphere_in_HSE06": {"s": 0.002, "p": 0.017}, "isotropic_a_MHz": {"HSE06": 5.08, "DD-PBE0": 5.04, "r²SCAN": 5.93, "PBEsol": 4.61, "PBEsol on the mesh": 3.92}, "core's_part_of_a_in_HSE06_MHz": -1.2, "axial_b_MHz": {"HSE06": 1.37, "DD-PBE0": 1.38, "r²SCAN": 1.54, "PBEsol": 1.34, "PBEsol on the mesh": 1.37}, "principal_values_in_HSE06_MHz": [7.82, 3.73, 3.69], "axis_of_b_in_HSE06": "0.48 -0.33 0.81", "quadrupole_coupling_eQVzz/h_MHz": {"HSE06": 0.4, "DD-PBE0": 0.4, "r²SCAN": 0.43, "PBEsol": 0.4, "PBEsol on the mesh": 0.37}, "η_in_HSE06": 0.54}, {"nucleus": "²⁷Al", "count": 1, "place_Å": "-0.92 -0.53 2.66", "from_the_nearest_atom_with_the_most_spin_Å": 3.11, "neighbours": "4 N at 1.88 to 1.91 Å", "spin_on_each_atom": {"HSE06": 0.005, "DD-PBE0": 0.005, "r²SCAN": 0.003, "PBEsol": 0.006, "PBEsol on the mesh": 0.006}, "spin_in_its_sphere_in_HSE06": {"s": 0.001, "p": -0.001}, "isotropic_a_MHz": {"HSE06": 6.63, "DD-PBE0": 6.74, "r²SCAN": 7.55, "PBEsol": 8.08, "PBEsol on the mesh": 9.95}, "axial_b_MHz": {"HSE06": 0.36, "DD-PBE0": 0.36, "r²SCAN": 0.3, "PBEsol": 0.42, "PBEsol on the mesh": 0.4}, "principal_values_in_HSE06_MHz": [7.36, 6.28, 6.26], "axis_of_b_in_HSE06": "0.16 0.09 0.98", "quadrupole_coupling_eQVzz/h_MHz": {"HSE06": -2.71, "DD-PBE0": -2.72, "r²SCAN": -2.64, "PBEsol": -2.62, "PBEsol on the mesh": -2.56}, "η_in_HSE06": 0.24}], "agreement_between_methods": {"about": "Each is against HSE06. The overlap is 1 − Σ|s − s′|/Σ(|s| + |s′|) over all atoms, and is 1 where their spins are the same. The counts and the mean are over the shells above that have a principal value of 5 MHz or more in HSE06, and the mean is of the changes' sizes, in the principal value whose axis lies nearest to that of HSE06's largest. DD-PBE0 has nearly HSE06's share of exact exchange in this host, so their agreement is little test.", "DD-PBE0": {"overlap_of_the_atoms'_spins": 1.0, "shells_with_the_same_sign_of_a": "7 of 7", "same_strongest_shell": true, "mean_change_in_the_largest_principal_value_percent": 1}, "r²SCAN": {"overlap_of_the_atoms'_spins": 0.98, "shells_with_the_same_sign_of_a": "7 of 7", "same_strongest_shell": true, "mean_change_in_the_largest_principal_value_percent": 15}, "PBEsol": {"overlap_of_the_atoms'_spins": 0.97, "shells_with_the_same_sign_of_a": "7 of 7", "same_strongest_shell": true, "mean_change_in_the_largest_principal_value_percent": 16}}, "host_crystal": {"space_group": "P6_3mc", "primitive_cell_Å": ["3.1071 0.0000 0.0000", "-1.5536 2.6908 0.0000", "0.0000 0.0000 4.9789"], "supercell_matrix": [[-4, 0, 0], [1, -2, 2], [2, 5, 0]], "nearest_image_Å": 12.4}, "run_times": ["a rough start in PBEsol or PBEsol+U, an HSE06 relaxation, and the couplings in HSE06 and then in the three other methods, and in PBEsol on a mesh, in VASP (159 atoms): 6,107 s on 16 vCPUs (AMD EPYC)."]}